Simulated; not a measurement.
{"formula": "Fe3NiSi", "space_group": "P2_13", "property": "orbital make-up of the electronic states", "method": {"name": "r²SCAN, with Löwdin's projections of the states", "program": "our DFT code", "known_error": "In our tests on 61 crystals, our DFT code and VASP agreed within 0.05 eV on a centre and 1 point on a share nine times in ten, but another choice of orbitals often changes a share by 10 to 60% of itself, and typically moves a centre by 0.1 eV, or by 0.3 for an early metal's d and 0.7 for a metal's p."}, "notes": ["Our DFT code projects the states on free atoms' orbitals, made orthogonal by Löwdin's method, and our own script averages over energy, so counts and shares are approximate.", "A shell's centre is the mean energy of the middle 80% of its filled states, over all its element's atoms, and its marks are the means around their 10% and 90% points. Its count includes its share of the bonds, so a formally empty shell has one too.", "Energies are from the Fermi level, and states are counted down to −12 eV, or −17 for Si 3p. A shell may have gaps between its marks, so its centre is a mean and needn't be a level. Weight in a distant band can pull a mark far out, and the centre too.", "Densities of states are of both spins, and are converged to about 5%, except beside narrow peaks and in dips. Those at the Fermi level are averaged over about 0.1 eV, so beside a steep edge they take in its tail.", "The rest of the states lies in shells that aren't named, such as most elements' outer s, or in no orbital, as between the atoms. Most metals' empty p shells aren't projected on, so their neighbours' counts and shares take in part of that weight.", "The remaining notes are on the crystal's structure and ground state.", "r²SCAN puts the magnetic metals Cr, Fe and Co too low in energy beside many of their compounds, so one that has been made can seem unstable, most of all where that element is among its competing phases.", "r²SCAN can give a metal moments that are too large, or that the real one lacks, and can choose the wrong order."], "values": {"filled_shells": {"Fe 3d": {"electrons_per_atom": 6.7, "centre_eV": -2.93, "lower_mark_eV": -5.0, "upper_mark_eV": -0.9}, "Ni 3d": {"electrons_per_atom": 8.9, "centre_eV": -2.73, "lower_mark_eV": -4.7, "upper_mark_eV": -1.2}, "Si 3p": {"electrons_per_atom": 3.4, "centre_eV": -4.7, "lower_mark_eV": -7.0, "upper_mark_eV": -1.2}}, "states_at_the_fermi_level_per_eV_per_atom": 0.71, "mean_states_per_eV_per_atom_in_ranges_from_the_fermi_level": {"−1.5 to 0 eV": 0.77, "−0.3 to 0 eV": 0.64, "0 to 0.3 eV": 0.73, "0 to 1.5 eV": 0.69}, "shares_at_the_fermi_level_percent": {"Fe 3d": 66, "Ni 3d": 18, "Si 3p": 7, "the rest": 9}, "states_at_the_fermi_level_per_eV_per_atom_of_its_element": {"Fe 3d": 0.78, "Ni 3d": 0.63, "Si 3p": 0.26}}, "structure": {"cell": {"a": 6.138}, "sites": [["Fe", "12b", 0.0433, 0.1277, 0.7962], ["Ni", "4a", 0.5658, 0.5658, 0.5658], ["Si", "4a", 0.1838, 0.1838, 0.1838]], "relaxed_in": "r²SCAN", "starting_structure": "a calculated one from the Materials Project"}, "ground_state": {"method": "r²SCAN", "program": "our DFT code", "energy_above_hull_meV_per_atom": 4, "magnetic_order": "ferromagnetic"}, "notes_on_the_results": {"notes": ["Within 1.5 eV of the Fermi level the density of states, per eV and atom and averaged over about 0.1 eV, is highest (1.29) at the lower end of that range. Within 1.5 eV of the Fermi level it is lowest (0.39) at +0.50 eV."]}, "run_times": {"this_property": ["Our DFT code, r²SCAN single point with density of states (20 atoms, 6×6×6 k-mesh, 11×11×11 k-mesh for the density of states, spin-polarised): 1.9 min on 16 vCPUs (Intel Xeon)."]}}